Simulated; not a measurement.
{"title": "SiCl₂ leaving (*Si)SiCl₃, on Si₀.₅Ge₀.₅(100)-(2×1), with one Cl on each dimer atom (after 2 HCl), at site 6", "sort": "elimination of a divalent product", "process": "chemical etching, by neutral molecules or atoms in a vacuum, with no ions, light or solvent", "equation": "(*Si)SiCl₃ → *SiCl + SiCl₂(g)", "notation": "A star marks an atom that is bound to the rest of the solid, a dot a dangling bond, and (g) one molecule or atom in the gas.", "surface": "Si₀.₅Ge₀.₅(100)-(2×1), with one Cl on each dimer atom. The surface had already been through (*GeCl)(*Si)₂SiCl + HCl(g) → (*Si)₂SiCl₂ + *GeHCl. Then came (*Si)₂SiCl₂ + HCl(g) → (*Si)SiCl₃ + *SiH. Each earlier step gave the lowest such product that a search found, whatever its barrier.", "series": [{"series": "A surface atom hands back one end group and leaves with two (the atom's end groups: Cl₃; the atom's bonds to the solid: 1; the earlier steps: 2 × HCl; the group that moves: Cl)", "what_changes": "the surface and its site", "here": "Si₀.₅Ge₀.₅(100)-(2×1), with one Cl on each dimer atom; site 6; (*Si)SiCl₃"}], "method": {"slab": "The slab was cut from the bulk crystal, with 7 atomic layers and an H-capped back. The lowest 2 layers and their H are held. For this record DFT relaxed all but the 32 held atoms of the slab's 84 (Ge₂₈Si₂₈H₁₈Cl₁₀), in a periodic cell of 11.07 by 11.07 Å at 90° (1.22 nm²) that is 27.5 Å high. The cell's sides and the held atoms' places were set beforehand, with our DFT code, another plane-wave PAW code.", "dft": "Plane-wave PAW DFT in VASP 6.6.1, with a cutoff of 500 eV, a 2×2 mesh of k-points shifted from Γ by 0.5 and 0.5 of a step, Gaussian smearing of 0.01 eV and a dipole correction. Each gas is one molecule in a box, at the same cutoff. The PAW datasets are VASP's Cl_h, Ge_GW, H_GW and Si, whose projectors are applied in real space on slabs. Structures were converged on r²SCAN+rVV10's own forces, to 0.03 eV/Å unless a doubt says otherwise, by our optimiser, in which a learned potential only chooses the next point. Each energy is then a single point from a fresh start, with its total moment held at a whole number. Where a closed shell on a slab had orbitals that polarise easily, or a narrow gap, a start with opposed moments was tried too, and a triplet if that won, if the gap was narrow or, in r²SCAN+rVV10, if one atom had filled and empty levels close together. A molecule with a small gap was tried at other total moments. Other methods began from r²SCAN+rVV10's moments, and on a slab kept an open shell's total. The lowest state is given, and that search can miss a lower one. The values in HSE06-D3(BJ), rev-vdW-DF2 and RPBE are such single points on r²SCAN+rVV10's structures, and not those methods' own minima or saddles. RPBE has no dispersion term, so can put a state that dispersion binds, as it does a large adsorbed molecule, far too high. Short launches in RPBE start each run, seed its spins, and print the charges of r²SCAN+rVV10's orbitals, which they then hold still. Their energies and forces, of which VASP can warn, aren't used. HSE06's exact exchange is on VASP's coarser grid (PRECFOCK = Fast), which by an estimate puts about 1% of such cases off by 0.02 to 0.05 eV, or over 10% of a small value.", "search": "Paths were searched with the potential PET-MAD (PET-MAD-S 1.6, learned from r²SCAN without spin), with D3(BJ) added. From 3 choices of reacting atoms it relaxed 112 poses with the bonds half made, tried to climb from 16 of them to saddles, and drove the bonds from 10 other starts, and found 8 paths, repeats included. 4 of the lowest paths were then tried in DFT. The record gives the lowest, preferring those without side reactions. Each saddle has a negative curvature in DFT, and was followed down on both sides. A lower path, or another reaction altogether, may exist. Beside those counts, a second search from 36 new starts, with another learned potential, offered DFT two further paths. The path that is given came from it. The lowest product was also sought by a second search, from new starts.", "clusters": "A value “on a cluster” is the slab's in HSE06-D3(BJ), plus the named method's less HSE06-D3(BJ)'s on H13Cl3Ge5Si3, which is cut from each structure around the reacting atoms, with H on its 12 cut bonds. A gas is its own cluster. Those runs are PySCF's, all-electron and scalar-relativistic (X2C), with density fitting and no counterpoise correction. The functionals are in x2c-TZVPPall with added diffuse functions, and the VV10 and rVV10 terms are evaluated on densities that were converged without them. Whatever the cluster leaves out, such as most of a molecule's binding by dispersion, stays the hybrid's. As a test of the cut, the change from r²SCAN+rVV10 to HSE06-D3(BJ) in the barrier differs by 0.04 eV between cluster and slab, or 2% of that value. In six steps of deposition, ωB97M-V's values on a cluster lay a mean 0.07 eV (6%) from its values on the whole slab in our DFT code, mostly binding more, and 0.19 eV (25%) for one adsorption.", "zero_point_terms": "They are harmonic, from the vibrations of 8 atoms at and around the reacting bonds, with all the others held. DFT's are from central differences of 0.03 Å, which soften the turning of an X–H, so that a free H₂'s or HF's reads up to about 200i cm⁻¹. "}, "known_errors": ["Against seven measured activation energies of eliminations from silanes, halodisilanes and germanes in the gas, r²SCAN+rVV10 with zero-point terms was off by 0.18 eV on average (8%), and missed our mark on the changes between like reactions (0.28 eV off, or about 100% of their mean size). On those molecules ωB97M-V (7%) and CCSD(T) (5%) met our marks. Taking SiF₂, SiCl₂, GeCl₂ or GeBr₂ out of a whole dimer on a perfect (100) terrace needed about twice the energy that their measured desorption temperatures imply (2.1 eV or 93% more, for an assumed prefactor of 10¹⁴ per second), which missed our mark, so a real face probably loses them by another route. These checks, and any counts of repeated searches, are from calculations in our DFT code, another code. The quickest 26 of 28 steps that were searched afresh in both codes had the same sort of outcome, though in one a search found only a part of the path. Their r²SCAN+rVV10 barriers and other energies differed by a mean 0.018 eV (under 2%), and by at most 0.05 eV but for two reaction energies (0.13 and 0.28 eV), whose searches probably found different products. The other 2 weren't compared.", "In a random 44 steps with a whole barrier, a harder search from another seed moved that by a mean 0.04 eV (3%), and lowered no highest saddle by over 0.05 eV, but in two it found only a barrier 0.3 or 0.5 eV (5 or 48%) higher. Of eight with a partial or stray path, it lowered one by 1.05 eV (75% of those barriers' mean). Of 11 with no barrier, it gave a saddle in one. ", "Energies are electronic ones, extrapolated to no smearing, with no zero-point, thermal or entropy terms and no spin–orbit coupling. They hold for this slab and coverage, and the slab's size wasn't varied for this case.", "A surface that earlier steps prepared may not be in its lowest form. ", "The earlier steps leave the group in a pit, where its neighbours' new atoms can press on it, and its leaving relieves that strain. "], "doubts": ["The alloy is one random arrangement, with each layer half Ge and every dimer Si–Ge, whereas Ge gathers at a real face.", "Some of these results are doubtful; see the notes after them."], "reacting_bonds": {"mechanism_searched": "The reacting Si atom hands Cl to the Si atom below it, and leaves.", "site_and_mechanism": "directly", "bonds_to_form": ["Si47–Cl83"], "bonds_to_break": ["Si55–Cl83", "Si55–Si47"]}, "outcome": "One saddle was found on the path.", "values": [{"quantity": "barrier", "definition": "The energy of the saddle less that of the surface before the step.", "eV": {"r²SCAN+rVV10": 1.69, "HSE06-D3(BJ)": 1.68, "rev-vdW-DF2": 1.39, "RPBE": 1.36, "ωB97M-V on a cluster": 1.72}, "agreement": "The slab's 3 methods with dispersion span 0.30 eV, or 18% of r²SCAN+rVV10's value.", "zero_point_term_to_add_eV": {"r²SCAN+rVV10": -0.04}}, {"quantity": "reverse barrier", "definition": "The energy of the saddle less that of the path's end.", "eV": {"r²SCAN+rVV10": 0.44, "HSE06-D3(BJ)": 0.44, "rev-vdW-DF2": 0.4, "RPBE": 0.9, "ωB97M-V on a cluster": 0.62}, "agreement": "The slab's 3 methods with dispersion span 0.04 eV, or 9% of r²SCAN+rVV10's value.", "zero_point_term_to_add_eV": {"r²SCAN+rVV10": 0.0}}, {"quantity": "reaction energy", "definition": "The energy of the products apart less that of the surface before the step. It's negative where the step releases energy. The surface after was relaxed from this path's end, and may not be in its lowest form.", "eV": {"r²SCAN+rVV10": 1.57, "HSE06-D3(BJ)": 1.68, "rev-vdW-DF2": 1.34, "RPBE": 0.05, "ωB97M-V on a cluster": 1.38}, "agreement": "The slab's 3 methods with dispersion agree on the sign, and span 0.34 eV, or 22% of r²SCAN+rVV10's value. RPBE, without dispersion, has the same sign as r²SCAN+rVV10.", "zero_point_term_to_add_eV": {"r²SCAN+rVV10": -0.06}}, {"quantity": "reaction energy before anything leaves", "definition": "The energy of the path's end less that of the surface before the step.", "eV": {"r²SCAN+rVV10": 1.24, "HSE06-D3(BJ)": 1.24, "rev-vdW-DF2": 0.99, "RPBE": 0.46, "ωB97M-V on a cluster": 1.1}, "agreement": "The slab's 3 methods with dispersion agree on the sign, and span 0.25 eV, or 20% of r²SCAN+rVV10's value. RPBE, without dispersion, has the same sign as r²SCAN+rVV10.", "zero_point_term_to_add_eV": {"r²SCAN+rVV10": -0.04}}, {"quantity": "desorption energy of what leaves", "definition": "The energy of the products apart less that of the path's end. It includes the surface's relaxation afterwards, and no barrier to it was searched for.", "eV": {"r²SCAN+rVV10": 0.33, "HSE06-D3(BJ)": 0.44, "rev-vdW-DF2": 0.35, "RPBE": -0.41, "ωB97M-V on a cluster": 0.29}, "agreement": "The slab's 3 methods with dispersion agree on the sign, and span 0.11 eV, or 33% of r²SCAN+rVV10's value. RPBE, without dispersion, has the opposite sign to r²SCAN+rVV10.", "zero_point_term_to_add_eV": {"r²SCAN+rVV10": -0.02}}], "rate_constants": {"about": "log₁₀ of rates in s⁻¹ over one saddle at one site, by harmonic transition-state theory. Each takes its method's energies, and r²SCAN+rVV10's quantum vibrations of the atoms that the zero-point terms cover, with those under 50 cm⁻¹ raised to that. The spread is that of the methods with dispersion. It isn't the whole error, since tunnelling, other paths, anharmonic motion and the other atoms' entropy are left out. None is given where a barrier is too low for the theory, or from a molecule that the method binds by under 3kT. They haven't been checked against measurements, and aren't rates of growth or etching.", "tables": [{"of": "From the surface before the step over the saddle.", "rates": [{"celsius": 25, "log10_per_second": {"r²SCAN+rVV10": -15.1, "HSE06-D3(BJ)": -15.0, "rev-vdW-DF2": -10.1, "RPBE": -9.7, "ωB97M-V on a cluster": -15.7}, "spread_in_decades": 5.6}, {"celsius": 250, "log10_per_second": {"r²SCAN+rVV10": -2.9, "HSE06-D3(BJ)": -2.9, "rev-vdW-DF2": -0.1, "RPBE": 0.2, "ωB97M-V on a cluster": -3.3}, "spread_in_decades": 3.2}, {"celsius": 600, "log10_per_second": {"r²SCAN+rVV10": 3.5, "HSE06-D3(BJ)": 3.6, "rev-vdW-DF2": 5.3, "RPBE": 5.4, "ωB97M-V on a cluster": 3.3}, "spread_in_decades": 2.0}]}, {"of": "Backwards from the path's end over the saddle.", "rates": [{"celsius": 25, "log10_per_second": {"r²SCAN+rVV10": 4.0, "HSE06-D3(BJ)": 4.0, "rev-vdW-DF2": 4.7, "RPBE": null, "ωB97M-V on a cluster": 1.0}, "spread_in_decades": 3.7}, {"celsius": 250, "log10_per_second": {"r²SCAN+rVV10": 7.2, "HSE06-D3(BJ)": 7.2, "rev-vdW-DF2": 7.6, "RPBE": null, "ωB97M-V on a cluster": 5.5}, "spread_in_decades": 2.1}, {"celsius": 600, "log10_per_second": {"r²SCAN+rVV10": 8.9, "HSE06-D3(BJ)": 8.9, "rev-vdW-DF2": 9.2, "RPBE": null, "ωB97M-V on a cluster": 7.9}, "spread_in_decades": 1.3}]}]}, "notes": ["A separate search over sites and conformers found no product of this equation alone that lies more than 0.05 eV below this path's."], "states": {"about": "All of these are r²SCAN+rVV10's, unless a key names another method. An atom's number is its place in the cell, and a bonded neighbour is any atom within about 1.3 times the sum of the covalent radii, which at a saddle can be a mere contact. Energies count from the surface before the step, with any arriving gas far away. An imaginary wavenumber is from DFT's curvature along a direction that the optimiser's model gave, so its size is roughly a lower limit. A slab's gap and edges are those of the whole thin slab at its k-points, surface states and underside included, so they aren't the material's own. Those points omit Γ, so they can overstate even the slab's gap, and serve only to compare states. Where a molecule has no bound empty level, its LUMO is a state of its box. The dipole is the whole cell's, and is positive where its positive end is on top. Bader's charges are left out where their basins were doubtful, and on a slab with covalent bonds between like atoms, where their signs can mislead. Hirshfeld's are on another scale, and are usually several times smaller. ", "in_order": [{"state": "the surface before the step", "is": "a minimum", "energy_eV": 0.0, "lengths_Å": {"Si47–Cl83": 3.92, "Si55–Cl83": 2.04, "Si55–Si47": 2.38}, "bonded_neighbours_Å": {"Si47": "Si55 2.38, Ge39 2.43, Ge50 2.44, Ge38 2.44", "Si55": "Cl79 2.04, Cl81 2.04, Cl83 2.04, Si47 2.38", "Cl83": "Si55 2.04"}, "hirshfeld_charges_e": {"Si47": 0.02, "Si55": 0.26, "Cl83": -0.04}, "gap_eV": {"r²SCAN+rVV10": 1.67, "HSE06-D3(BJ)": 2.07}, "band_edges_from_the_vacuum_eV": {"r²SCAN+rVV10": {"highest_filled": -6.26, "lowest_empty": -4.59}, "HSE06-D3(BJ)": {"highest_filled": -6.56, "lowest_empty": -4.49}}, "dipole_e_Å": -0.85}, {"state": "the path's start", "is": "a minimum", "energy_eV": 0.0, "lengths_Å": {"Si47–Cl83": 3.36, "Si55–Cl83": 2.04, "Si55–Si47": 2.38}}, {"state": "the saddle", "is": "a saddle", "energy_eV": 1.69, "lengths_Å": {"Si47–Cl83": 2.12, "Si55–Cl83": 2.97, "Si55–Si47": 3.0}, "angles_deg": {"Si55–Cl83–Si47": 70, "Si55–Si47–Cl83": 68}, "bonded_neighbours_Å": {"Si47": "Cl83 2.12, Ge50 2.39, Ge39 2.45, Ge38 2.49", "Si55": "H82 1.77, Cl79 2.06, Cl81 2.07", "Cl83": "Si47 2.12"}, "hirshfeld_charges_e": {"Si47": 0.09, "Si55": 0.21, "Cl83": -0.05}, "gap_eV": {"r²SCAN+rVV10": 1.61, "HSE06-D3(BJ)": 2.0}, "dipole_e_Å": -0.87, "other_bonds_since_the_reactants": "Si55–H82 formed"}, {"state": "the path's end", "is": "a minimum", "energy_eV": 1.24, "lengths_Å": {"Si47–Cl83": 2.07, "Si55–Cl83": 3.47, "Si55–Si47": 4.58}, "bonded_neighbours_Å": {"Si47": "Cl83 2.07, Ge39 2.38, Ge50 2.39, Ge38 2.43", "Si55": "Cl79 2.08, Cl81 2.08", "Cl83": "Si47 2.07"}, "hirshfeld_charges_e": {"Si47": 0.1, "Si55": 0.21, "Cl83": -0.03}, "gap_eV": {"r²SCAN+rVV10": 1.66, "HSE06-D3(BJ)": 2.08}, "dipole_e_Å": -0.98}, {"state": "the surface after the step", "is": "a minimum", "lengths_Å": {"Si47–Cl83": 2.08}, "bonded_neighbours_Å": {"Si47": "Cl83 2.08, Ge39 2.39, Ge50 2.39, Ge38 2.43", "Cl83": "Si47 2.08"}, "hirshfeld_charges_e": {"Si47": 0.11, "Cl83": -0.04}, "gap_eV": {"r²SCAN+rVV10": 1.68, "HSE06-D3(BJ)": 2.09}, "band_edges_from_the_vacuum_eV": {"r²SCAN+rVV10": {"highest_filled": -6.31, "lowest_empty": -4.63}, "HSE06-D3(BJ)": {"highest_filled": -6.57, "lowest_empty": -4.48}}, "dipole_e_Å": -0.88}, {"state": "the leaving gas", "is": "a molecule of SiCl₂", "bonded_neighbours_Å": {"Si55": "Cl81 2.08, Cl79 2.08"}, "hirshfeld_charges_e": {"Si55": 0.26}, "homo_lumo_gap_eV": {"r²SCAN+rVV10": 3.3, "HSE06-D3(BJ)": 4.12}}]}, "structures": {"about": "Positions in Å of the reacting groups and the atoms that hold them, with the vacuum along +z. The minima and saddles are r²SCAN+rVV10's. The slab is periodic in its plane, so two bonded atoms may be printed a cell apart.", "the path's start": "Ge38 11.06 8.41 12.54; Ge39 8.32 11.04 12.72; Si47 9.66 9.60 14.15; Ge50 8.71 7.58 15.13; Si55 10.07 10.54 16.29; Cl79 10.92 9.17 17.54; Cl81 11.02 12.31 16.64; H82 12.60 9.76 15.47; Cl83 8.15 10.87 16.87", "the saddle": "Ge38 11.08 8.47 12.62; Ge39 8.33 10.95 12.58; Si47 9.57 9.63 14.23; Ge50 8.75 7.60 15.20; Si55 11.35 9.42 16.63; Cl79 11.84 8.05 18.10; Cl81 11.81 11.21 17.57; H82 12.93 9.47 15.84; Cl83 9.17 11.17 15.64", "the path's end": "Ge38 11.07 8.45 12.53; Ge39 8.27 11.00 12.55; Si47 9.50 9.58 14.00; Ge50 8.72 7.62 15.14; Si55 11.63 8.99 18.01; Cl79 13.06 8.10 19.24; Cl81 11.74 10.98 18.62; H82 12.83 9.29 16.22; Cl83 9.87 10.81 15.63"}, "notes_on_the_results": {"doubts": ["The layer is crowded, with a Cl of the reacting atom 3.13 Å from another atom's, and the energies include that strain or its relief."]}, "run_times": ["search for the lowest product with the learned potential PET-MAD and D3(BJ), 3 runs (82 to 84 atoms): 207 to 260 s each on 16 vCPUs (AMD EPYC).", "relaxations with the learned potential PET-MAD and D3(BJ) (84 atoms): 213 s on 8 vCPUs (AMD EPYC).", "search for the step's paths with the learned potential PET-MAD and D3(BJ) (84 atoms): 617 s on 16 vCPUs (AMD EPYC).", "starts for a second search with the learned potential PET-MAD and D3(BJ) (84 atoms): 332 s on 8 vCPUs (AMD EPYC).", "searches for saddles and their ends with a learned potential, and not DFT (84 atoms): 48 s on one shared H100.", "single points on a second search's paths with the learned potential PET-MAD and D3(BJ) (84 atoms): 37 s on 4 vCPUs (AMD EPYC).", "first guesses at the step's saddles with the learned potential PET-MAD and D3(BJ) (84 atoms): 293 s on 16 vCPUs (AMD EPYC).", "relaxations with a learned potential, and not DFT (81 atoms): 9 s on one shared H100.", "checks of the proposed structures with the learned potential PET-MAD and D3(BJ) (84 atoms): 23 s on 8 vCPUs (Intel Xeon).", "single points of a molecule or a capped cluster in HSE06-D3(BJ), ωB97M-V, r²SCAN+rVV10, in a triple-zeta basis, in PySCF, 4 runs (21 to 24 atoms): 143 to 342 s each on 16 vCPUs (AMD EPYC).", "single points of a molecule or a capped cluster in HSE06-D3(BJ), ωB97M-V, r²SCAN+rVV10, in a triple-zeta basis, in PySCF (3 atoms): 41 s on 8 vCPUs (AMD EPYC)."]}